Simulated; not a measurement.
{"formula": "Sr5(BO3)3F", "space_group": "Pnma", "property": "band gap under pressure", "method": {"name": "r²SCAN, from cells of slightly less and more volume with the shape and atoms relaxed, at 0 K", "program": "dft", "known_error": "In our tests of r²SCAN on nine mostly stiff crystals without moments, the gap's dE/d ln V was on average 1.0 eV from the measured one and its dE/dP 7 meV per GPa, though a soft crystal's error per GPa can be many times that."}, "notes": ["The remaining notes are on the crystal's structure and ground state.", "The gap in r²SCAN is typically 20 to 30% too narrow, by our tests."], "structure": {"cell": {"a": 7.23, "b": 14.07, "c": 9.818}, "sites": [["Sr", "4c", 0.2111, 0.25, 0.0195], ["Sr", "8d", 0.0288, 0.6126, 0.2532], ["Sr", "8d", 0.2483, 0.6199, 0.8741], ["B", "4c", 0.2179, 0.25, 0.6107], ["B", "8d", 0.1994, 0.0387, 0.0615], ["O", "4c", 0.0563, 0.25, 0.5373], ["O", "4c", 0.2153, 0.25, 0.7518], ["O", "4c", 0.3853, 0.25, 0.5447], ["O", "8d", 0.092, 0.0899, 0.1518], ["O", "8d", 0.219, 0.0449, 0.6041], ["O", "8d", 0.2231, 0.0694, 0.9286], ["F", "4c", 0.3656, 0.25, 0.2358]], "relaxed_in": "r²SCAN", "starting_structure": "a measured one from the Crystallography Open Database"}, "values": {"gap_slope_with_pressure_meV_per_GPa": 92.1, "gap_slope_with_log_volume_eV": -6.45, "least_direct_gap_slope_with_log_volume_eV": -6.5, "hydrostatic_bulk_modulus_GPa": 70.0}, "ground_state": {"method": "r²SCAN", "program": "dft", "energy_above_hull_meV_per_atom": 3, "band_gap_eV": 4.88, "magnetic_order": "none"}, "notes_on_the_results": {"notes": ["With 2% less and more volume (steps of 0.02 in ln V), and the shape and atoms relaxed, the pressure changes by +1.45 and −1.35 GPa, which is a bulk modulus of 70.0 GPa. Each 1% of volume changes a by 0.37%, b by 0.47% and c by 0.16%.", "The r²SCAN gap changes by +130 meV when squeezed and by −128 meV when stretched, so dE/d ln V is −6.45 eV and dE/dP is 92.1 meV per GPa.", "The least direct gap changes by +131 meV when squeezed and by −129 meV when stretched, so its dE/d ln V is −6.50 eV and its dE/dP is 92.8 meV per GPa."]}, "run_times": {"this_property": ["r²SCAN relaxation in a fixed cell, 6 runs (72 atoms, 54 k-points): from 34 s (1 step) to 86 s (5 steps) on 16 vCPUs, summing to 6.5 min.", "r²SCAN single point with band energies, 3 runs (72 atoms, 12 k-points): from 27 s (bands at 19 k-points) to 30 s (bands at 21 k-points) on 16 vCPUs (AMD EPYC), summing to 86 s.", "Together these used 2.1 vCPU-hours."]}}